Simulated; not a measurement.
{"formula": "PdIBr", "space_group": "P2_1/c", "property": "electric field gradients and quadrupole couplings", "method": {"name": "r²SCAN+rVV10", "program": "dft", "known_error": "In our tests on 74 crystals, 83 quadrupole couplings of various elements lay typically 10% from the measured ones, and within 25% four times in five, though small ones can be far off."}, "notes": ["The gradients are for atoms at rest. Vzz is the tensor's principal value of largest size. A coupling is the size of eQVzz/h, for the isotope's tabulated quadrupole moment Q (Stone, IAEA, INDC(NDS)-0833, 2021).", "Spin–orbit coupling is left out, which can move the gradients at and beside I. In our tests it moved some heavy elements' by next to nothing, and Bi's in Bi₂Se₃ by over half."], "caution": "The crystal's structure or ground state is in some doubt; see the notes after the results.", "structure": {"cell": {"a": 6.476, "b": 8.255, "c": 6.671, "beta": 104.69}, "sites": [["Pd", "4e", 0.248, 0.1311, 0.5001], ["I", "4e", 0.017, 0.5918, 0.7694], ["Br", "4e", 0.4672, 0.1647, 0.244]], "relaxed_in": "r²SCAN+rVV10", "starting_structure": "a calculated one, made by putting other elements into a structure from the Materials Project or the Crystallography Open Database and relaxing it with the learned potential PET-OMat"}, "values": {"sites": {"Pd": {"Vzz_1e21_V_per_m2": null}, "I": {"Vzz_1e21_V_per_m2": -66.3, "asymmetry": 0.28, "isotope": "127I", "quadrupole_coupling_size_MHz": 1104, "highest_NQR_line_MHz": 326}, "Br": {"Vzz_1e21_V_per_m2": -36.7, "asymmetry": 0.38, "Vzz_axis": "at 88° to its shortest bond (to Pd)", "isotope": "79Br", "quadrupole_coupling_size_MHz": 274, "highest_NQR_line_MHz": 140}}}, "ground_state": {"method": "r²SCAN+rVV10", "program": "dft", "energy_above_hull_meV_per_atom": 0, "magnetic_order": "none"}, "notes_on_the_results": {"notes": ["In 10²¹ V/m², Vzz comes out as −11.9 (asymmetry 0.12) at Pd. That isn't given as a value, since it's what is left of large parts that cancel, on which our codes have disagreed.", "By Löwdin's projections, Br's p orbital along the axis of Vzz holds 1.97 electrons, and the two across it 1.67 each on average. These counts move charge from anions to cations, so they compare only between sites with like neighbours, and to about 0.03 electron. In our tests such counts followed large changes of a gradient, but not always those of about 10%.", "The remaining notes are on the crystal's structure and ground state.", "In our tests on compounds of Rh, Ir, Pd, Pt or Au with oxygen or a halogen, so narrow a gap in r²SCAN+rVV10 was typically 45 to 65% narrower than HSE06's, which may itself be too wide."]}, "run_times": {"this_property": ["r²SCAN+rVV10 single point with electric field gradients (12 atoms, 120 k-points): 16 s on 16 vCPUs (Intel Xeon).", "r²SCAN+rVV10 single point (12 atoms, 120 k-points): 24 s on 16 vCPUs (Intel Xeon).", "Together these used 11 vCPU-minutes."]}}